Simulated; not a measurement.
{"formula": "Mo2Se3S", "space_group": "P3m1", "property": "point defect", "of": {"defect": "F on S's site"}, "method": {"name": "DD-RSH-CAM supercell at one k-point, with the atoms held where r²SCAN+rVV10 left them after a search in PBEsol, and corrected for its size", "program": "VASP 6.6.1, with our DFT code for the band gap and the permittivities, and pydefect 0.10.1 for the correction", "known_error": "Seventeen donors' levels were 0.19 eV from measured ones on average, but the six deeper than 0.1 eV were 0.4 off and the worst 1.7."}, "notes": ["Charges from +1 to −1 were calculated, in a supercell of 54 atoms whose images lie 9.8 Å apart. There, at one mean-value k-point, away from Γ, VASP relaxed eight defect structures with PBEsol, and then, with r²SCAN+rVV10, the best at each charge that the defect held. A relaxation stops, often at its first step in the second functional, once it is predicted to gain under 4 meV more in the first or 8 meV in the second, and that gain is counted. One that runs out of steps may have up to 50 meV left. The size correction (after Kumagai and Oba) uses a static permittivity of 6.6 to 16.1 by axis.", "VASP then ran DD-RSH-CAM on four of the defect's structures and on the perfect cell, with the atoms held. Those are the states that were stable in r²SCAN or might become so, and the hybrid hasn't tested any other charge. The valence-band top is the perfect cell's highest level, moved by r²SCAN's step from its k-point to the true top, and the gap of 1.2 eV is DD-RSH-CAM's by our DFT code. DD-RSH-CAM's share of exact exchange falls from 100% at short range to 8% at long range, which is the inverse of the crystal's electronic permittivity, and is half way between at 0.4 Å. Where a band edge is made of d levels whose shell isn't full, DD-RSH-CAM's gap can be far too wide: by 1 to 3 eV in the monoxides from MnO to NiO (Liu et al., 2020, J. Phys.: Condens. Matter 32, 015502). In our tests it is 0.7 eV too wide in TiO₂, whose shell is empty, and in LiCoO₂, whose cobalt has no moment, it is 6.5 eV where HSE06 gives 4.2.", "Only the nearest neighbours are listed, so longer bonds may be left out."], "caution": "The crystal's structure or ground state is in some doubt; see the notes after the results.", "structure": {"cell": {"a": 3.271, "c": 12.923}, "sites": [["Mo", "1a", 0, 0, 0], ["Mo", "1b", "1/3", "2/3", 0.4902], ["Se", "1a", 0, 0, 0.361], ["Se", "1a", 0, 0, 0.6193], ["Se", "1b", "1/3", "2/3", 0.8699], ["S", "1b", "1/3", "2/3", 0.117]], "relaxed_in": "r²SCAN+rVV10", "starting_structure": "a calculated one from the Open Quantum Materials Database"}, "values": {"host_band_gap_eV": 1.23, "stable_charges": [1, 0], "transition_levels": [{"charges": "+1/0", "above_valence_band_eV": 0.32, "below_conduction_band_eV": 0.9}]}, "ground_state": {"method": "r²SCAN+rVV10", "program": "our DFT code", "energy_above_hull_meV_per_atom": 7, "magnetic_order": "none"}, "notes_on_the_results": {"notes": ["As the Fermi level rises through the gap, the defect's charge goes from +1 to 0. (+1/0) lies 0.32 eV above the valence-band top and 0.90 eV below the conduction-band bottom. No negative state was found to be stable in the gap (though the crossing (0/−1) lies only 0.21 eV inside the conduction band).", "Counting from the valence-band top, the study from r²SCAN+rVV10's energies, in HSE06's gap of 1.2 eV, has (+1/0) at 0.52 eV. That puts (+1/0) 0.70 eV below HSE06's conduction-band bottom.", "At a charge of +1, it has 3 Mo at 2.25 Å, where S had 3 Mo at 2.42 Å, and lies 0.3 Å off the site. At a charge of 0, with one unpaired electron and 75% of the atoms' spin on one Mo, it has 2 Mo at 2.17 Å, where S had 3 Mo at 2.42 Å, and lies 0.4 Å off the site.", "The remaining notes are on the crystal's structure and ground state.", "At its size, the gap in r²SCAN+rVV10 is typically 20 to 40% too narrow, by our tests, and can be under half the real one."]}, "run_times": {"this_property": ["Our DFT code, r²SCAN DFPT permittivity and Born charges with their ground state (6 atoms, 225 k-points, 225-point k-mesh for the density and further k-points of its own for the field's response): 12 s on 16 vCPUs (AMD EPYC).", "Our DFT code, RPA@r²SCAN dielectric matrix at one q-point with its ground state (6 atoms, 9 k-points, 1,075 empty bands, 150 eV screening cutoff): 21 s on 16 vCPUs (AMD EPYC).", "Our DFT code, DD-RSH-CAM single point, 2 runs (6 atoms, 144 k-points): 37 to 49 s each on 16 vCPUs (AMD EPYC).", "Our DFT code, DD-RSH-CAM's screened stand-in single point with band energies (6 atoms, 144 k-points, bands at 2 k-points): 52 s on 16 vCPUs (AMD EPYC).", "Our DFT code, r²SCAN single point, 2 runs (6 atoms): 4 s (98 k-points) and 7 s (432 k-points) on 4 vCPUs (AMD EPYC).", "Our DFT code, r²SCAN single point with band energies, 3 runs (6 atoms, 225 k-points): from 5 s (bands at 12 k-points) to 13 s (bands at 123 k-points) on 4 vCPUs (AMD EPYC), summing to 27 s.", "Our DFT code, HSE06 single point with band energies (6 atoms, 144 k-points, bands at 2 k-points): 42 s on 16 vCPUs (AMD EPYC).", "Our DFT code, HSE06 single point (6 atoms, 144 k-points): 31 s on 16 vCPUs (AMD EPYC).", "Our DFT code, r²SCAN DFPT Γ-point phonons, permittivity and Born charges with their ground state (6 atoms, 225 k-points, 225-point k-mesh for the density and further k-points of its own for the field's response): 28 s on 16 vCPUs (AMD EPYC).", "pydefect, finite-size charge corrections, 15 runs: 2 to 5 s each on 4 vCPUs (AMD EPYC), summing to 39 s.", "Its runs, timed or not, include those on the perfect crystal, and the semilocal search for the defect's structures."]}}